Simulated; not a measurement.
{"formula": "Mg3HfIr4", "space_group": "P4/mmm", "property": "electric field gradients and quadrupole couplings", "method": {"name": "r²SCAN", "program": "dft", "known_error": "In our tests on 74 crystals, 83 quadrupole couplings of various elements lay typically 10% from the measured ones, and within 25% four times in five, though small ones can be far off."}, "notes": ["Spin–orbit coupling is left out, which can move the gradients at and beside Hf and Ir. In our tests it moved some heavy elements' by next to nothing, and Bi's in Bi₂Se₃ by over half."], "caution": "Some of these results are doubtful; see the notes after them.", "values": {"sites": null}, "structure": {"cell": {"a": 4.428, "c": 6.261}, "sites": [["Mg", "1a", 0, 0, 0], ["Mg", "1b", 0, 0, 0.5], ["Mg", "1c", 0.5, 0.5, 0], ["Hf", "1d", 0.5, 0.5, 0.5], ["Ir", "4i", 0, 0.5, 0.2461]], "relaxed_in": "r²SCAN", "starting_structure": "a calculated one from the Alexandria database"}, "ground_state": {"method": "r²SCAN", "program": "dft", "energy_above_hull_meV_per_atom": 9, "magnetic_order": "none"}, "notes_on_the_results": {"notes": ["The gradients are for atoms at rest. Vzz is the tensor's principal value of largest size, in 10²¹ V/m², and η its asymmetry. C_Q is the size of eQVzz/h, for ¹⁹¹Ir, which has spin 3/2 and Q = +816 mb (Stone, IAEA, INDC(NDS)-0833, 2021). A site's number counts its element's sites in the structure's order. None is given as a value, since a gradient at Ir didn't settle.", "The gradient at Ir didn't settle, since its Vzz of about −4.28 changes by 1.09 on a coarser mesh of k-points.", "Vzz at other sites: Mg1 +0.12, Mg2 +0.03, Mg3 +0.03, Hf −0.42. Vzz at Hf is unsure, since it changes much with the k-points.", "At another element's site that isn't called unsure, a coarser mesh of k-points may change the gradient by up to a quarter, or by 0.04 × 10²¹ V/m² where it is small."]}, "run_times": {"this_property": ["r²SCAN single point with electric field gradients (8 atoms, 3,042 k-points, 800 eV cutoff): 44 s on 16 vCPUs (AMD EPYC).", "r²SCAN single point with electric field gradients (8 atoms, 1,400 k-points, 800 eV cutoff): 98 s on 4 vCPUs (AMD EPYC).", "Together these used 18 vCPU-minutes."]}}